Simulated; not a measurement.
{"material": "amorphous SiO₂/largely crystalline HfO₂ with an oxide layer of 50% Mg and 50% Zr", "family": "dipole layers between amorphous silica and largely crystalline hafnia", "design": {"dopant": "Zr", "codopant": "Mg", "share": 50}, "added_cations_1e14_per_cm2": {"Mg": 3.63, "Zr": 3.63}, "method": "Learned potentials made this structure. NEP89 quenched the two films, and PET-MAD relaxed them, and then, with every mass set to 25 u, melted the middle of the stack at 5000 K, held it at 3200 K for 4.5 ps, cooled it to 1400 K in 9 ps and then to 100 K, and relaxed it. r²SCAN at 500 eV (PAW, Γ point, dipole correction) then relaxed it for up to 12 steps, towards 0.12 eV/Å. Atoms tagged 0 stayed where the potentials put them, and those tagged 2 moved as one body. The undoped stacks' and crystalline oxides' values were calculated beforehand in the DFT code, with the same PAW files. A threshold shift is the vacuum step of a blank, which is the same stack with a layer of HfO₂, less this stack's.", "check_against_measurements": "This method missed its check: for six elements, differences between mean shifts were 0.32 V off, where 0.25 was allowed and predicting no change gives 0.44. That supports a large change's direction, and not its size. The other quantities are unchecked. No measured shift was compared for Zr.", "limits": "There is no silicon channel, gate metal or fixed charge, and the layer was put at the interface by hand. The potentials have no explicit long-range electrostatics. PET-MAD's energies favour large dipoles more than r²SCAN's do, so it probably exaggerates differences between layers. The slab's free faces can set its gap. The melt's height is fixed by an assumed volume for each oxide, which the added thickness mostly repeats.", "note": "This is one small glass. Its step scatters from glass to glass by 0.6 to 1.2 V, depending on the layer, so only the mean of many is a prediction. A state's shares are as the DFT code divides it among the atoms, and another division would give other shares.", "zero_of_the_shifts": "The blank only adds HfO₂ to HfO₂, which should shift nothing, yet its vacuum step lies 0.26 ± 0.05 V from that of the stack with no layer, for an unknown cause. So the zero of these shifts is unsure by about that much, and those from the blank were mostly more negative than the measured ones. This layer's mean shift is negative from the blank and positive from the stack with no layer, so the calculation doesn't show which way it moves a threshold.", "threshold_shift_of_all_cells_V": {"mean": -0.186, "standard_error": 0.068, "cells": 127, "mean_from_the_stack_with_no_layer": 0.075}, "r2SCAN": {"vacuum_step_hafnia_less_silica_eV": -1.521, "slab_gap_eV": 3.739, "highest_filled_state_shares": {"O": 0.95, "Si": 0.04, "Hf": 0.0, "Zr": 0.0, "Mg": 0.01}, "lowest_empty_state_shares": {"O": 0.4, "Si": 0.0, "Hf": 0.6, "Zr": 0.0, "Mg": 0.0}, "threshold_shift_V": -0.301, "largest_force_left_eV_per_angstrom": 0.066, "dopants": {"Mg": {"effective_coordination_number": 4.29, "oxygen_bond_angstrom": 2.029, "share_of_its_oxygens_on_Si": 0.56, "share_of_its_oxygens_on_Hf": 0.56}, "Zr": {"effective_coordination_number": 4.97, "oxygen_bond_angstrom": 2.051, "share_of_its_oxygens_on_Si": 0.3, "share_of_its_oxygens_on_Hf": 0.75}}, "Si_O_Si_bridges": 41, "oxygens_on_one_Si": 14, "O_O_bonds": 0}, "structure_from_the_learned_potentials": {"cell_angstrom": [10.5, 10.5, 28.0], "elements": "O O Si O O O O O O Si Si Si Si O O Si O Si O O O Si Si O O Si O O Si O O O O Si O Si Si O O Si O O O O O O O O Si O O O Si O O O O Si Si Si Si O Si Si O O O O O Si O O Hf O O Hf O Hf Hf O O O Hf Hf O O Hf O Hf O Hf O O O Hf O Hf O O O O O Hf O O O O O O O O O O O O O O O O Hf O O Hf Hf O O O Hf O O Hf Hf O O O Hf O O Hf Hf O Hf Hf Hf O Zr O O O O O O O Mg Mg O O O Mg Zr Zr O Zr Mg", "tags": "11001001010010001110111011101010100111100110100101100101011000010011101021212121212121112222221211111221222211121111211111121122221122221221212211111111111111111111", "positions_angstrom": [[8.617, 1.786, 11.938], [4.438, 8.697, 9.603], [0.344, 5.976, 5.929], [9.718, 9.804, 5.117], [4.525, 6.346, 12.344], [4.152, 6.838, 7.616], [7.251, 0.693, 5.002], [8.891, 4.236, 10.987], [0.529, 8.757, 7.236], [9.214, 8.635, 10.965], [0.458, 9.596, 8.608], [3.5, 6.407, 6.188], [5.81, 6.076, 11.382], [6.832, 5.11, 6.479], [0.654, 3.058, 7.66], [5.507, 4.121, 6.347], [6.7, 10.051, 9.557], [1.467, 5.843, 11.181], [8.184, 5.58, 8.912], [6.113, 8.684, 7.621], [1.519, 2.372, 10.042], [5.479, 3.546, 9.486], [9.192, 5.623, 10.207], [4.323, 5.068, 5.732], [2.202, 7.313, 11.14], [1.616, 8.858, 11.154], [2.605, 4.679, 10.979], [5.189, 3.599, 7.855], [0.406, 2.084, 8.921], [5.562, 2.706, 5.475], [5.476, 5.009, 10.186], [8.28, 10.356, 7.205], [4.782, 0.176, 16.974], [6.818, 10.139, 7.888], [4.544, 0.043, 5.085], [2.771, 3.031, 10.806], [6.715, 4.397, 13.543], [5.308, 9.357, 11.957], [9.587, 9.187, 9.449], [5.759, 1.071, 5.638], [3.595, 9.379, 7.236], [6.359, 7.414, 10.622], [6.878, 2.797, 9.942], [9.48, 6.137, 6.858], [4.167, 2.751, 10.043], [8.721, 3.647, 7.209], [3.735, 7.748, 5.226], [1.676, 9.3, 9.61], [0.486, 8.895, 5.602], [9.413, 2.155, 9.506], [0.341, 5.624, 10.02], [1.92, 6.02, 6.406], [4.563, 8.34, 8.04], [5.713, 0.56, 14.463], [1.916, 9.595, 5.157], [6.792, 5.22, 15.002], [0.292, 7.362, 5.032], [5.824, 8.944, 10.452], [4.517, 0.838, 15.525], [8.717, 0.44, 5.733], [3.476, 9.358, 5.607], [0.119, 4.393, 5.45], [10.071, 3.192, 6.444], [8.38, 2.725, 10.628], [9.642, 1.796, 5.732], [0.574, 0.648, 8.232], [2.567, 9.674, 12.133], [9.482, 2.481, 15.694], [6.275, 2.996, 18.995], [8.234, 5.179, 7.346], [8.017, 9.306, 11.795], [5.866, 0.78, 7.235], [6.698, 5.901, 21.472], [1.241, 3.333, 16.934], [4.95, 7.014, 21.181], [8.749, 8.556, 15.56], [6.697, 4.528, 22.944], [8.202, 3.206, 19.171], [1.451, 3.237, 22.572], [8.474, 10.362, 14.366], [3.2, 4.528, 22.943], [3.227, 3.499, 18.443], [8.45, 8.487, 22.568], [8.436, 10.124, 18.815], [1.452, 9.742, 20.985], [5.387, 3.626, 13.256], [10.458, 1.839, 17.381], [4.637, 5.346, 17.051], [3.198, 5.901, 21.469], [3.199, 9.778, 22.944], [10.2, 0.654, 21.468], [10.199, 4.53, 22.945], [3.2, 2.087, 22.998], [6.7, 7.337, 22.997], [1.728, 9.843, 18.787], [1.451, 4.492, 20.988], [1.35, 4.522, 18.735], [3.25, 0.487, 19.294], [10.098, 5.466, 15.152], [9.227, 9.762, 16.98], [3.206, 0.143, 14.789], [8.448, 4.492, 20.989], [8.45, 3.237, 22.571], [10.37, 0.239, 19.301], [10.2, 2.089, 22.996], [3.199, 7.337, 22.994], [4.95, 1.766, 21.181], [10.2, 7.34, 22.996], [2.808, 2.576, 12.339], [5.115, 8.01, 17.437], [8.17, 6.87, 16.601], [8.448, 9.742, 20.984], [2.76, 4.884, 14.595], [1.901, 5.732, 17.048], [2.601, 7.931, 14.472], [7.814, 8.286, 18.802], [8.449, 7.016, 21.18], [3.181, 5.801, 19.375], [10.246, 5.913, 19.287], [8.605, 4.435, 15.64], [6.692, 5.708, 19.35], [8.405, 4.465, 17.66], [1.576, 9.556, 15.369], [6.699, 0.651, 21.471], [6.588, 0.218, 19.359], [0.056, 8.207, 14.881], [10.199, 9.78, 22.937], [1.451, 8.487, 22.568], [4.949, 9.739, 20.987], [1.451, 1.769, 21.181], [8.39, 6.462, 18.573], [4.904, 9.743, 18.7], [4.95, 4.49, 20.986], [6.7, 2.087, 22.997], [6.7, 9.778, 22.943], [4.95, 8.485, 22.57], [10.392, 3.083, 19.054], [8.449, 1.768, 21.18], [3.199, 0.651, 21.472], [3.124, 3.945, 16.334], [1.449, 7.017, 21.179], [4.953, 4.415, 18.904], [10.198, 5.902, 21.472], [4.95, 3.236, 22.57], [0.93, 5.783, 12.697], [1.291, 6.303, 14.582], [1.886, 8.527, 17.136], [8.058, 3.462, 13.878], [0.644, 0.657, 14.063], [4.134, 2.399, 15.72], [0.118, 8.884, 11.766], [3.26, 8.498, 19.22], [8.495, 1.603, 18.075], [3.715, 4.44, 12.94], [3.696, 8.102, 12.716], [6.987, 5.501, 12.357], [8.962, 7.03, 10.94], [6.853, 8.253, 14.68], [2.415, 0.872, 13.104], [6.745, 9.741, 13.392], [3.322, 7.098, 17.766], [1.332, 0.428, 17.024], [9.343, 1.544, 13.832], [6.129, 6.796, 16.075]]}, "structure_after_r2SCAN": {"cell_angstrom": [10.5, 10.5, 28.0], "elements": "O O Si O O O O O O Si Si Si Si O O Si O Si O O O Si Si O O Si O O Si O O O O Si O Si Si O O Si O O O O O O O O Si O O O Si O O O O Si Si Si Si O Si Si O O O O O Si O O Hf O O Hf O Hf Hf O O O Hf Hf O O Hf O Hf O Hf O O O Hf O Hf O O O O O Hf O O O O O O O O O O O O O O O O Hf O O Hf Hf O O O Hf O O Hf Hf O O O Hf O O Hf Hf O Hf Hf Hf O Zr O O O O O O O Mg Mg O O O Mg Zr Zr O Zr Mg", "tags": "11001001010010001110111011101010100111100110100101100101011000010011101021212121212121112222221211111221222211121111211111121122221122221221212211111111111111111111", "positions_angstrom": [[8.609, 1.78, 11.904], [4.451, 8.719, 9.601], [0.344, 5.976, 5.929], [9.718, 9.804, 5.117], [4.625, 6.392, 12.255], [4.152, 6.838, 7.616], [7.251, 0.693, 5.002], [8.972, 4.218, 10.952], [0.529, 8.757, 7.236], [9.309, 8.608, 10.946], [0.458, 9.596, 8.608], [3.5, 6.407, 6.188], [5.898, 6.12, 11.286], [6.832, 5.11, 6.479], [0.654, 3.058, 7.66], [5.507, 4.121, 6.347], [6.721, 10.09, 9.544], [1.544, 5.869, 11.109], [8.214, 5.577, 8.916], [6.113, 8.684, 7.621], [1.532, 2.368, 10.048], [5.511, 3.547, 9.467], [9.251, 5.618, 10.188], [4.323, 5.068, 5.732], [2.297, 7.324, 11.037], [1.715, 8.858, 11.097], [2.671, 4.708, 10.853], [5.189, 3.599, 7.855], [0.422, 2.08, 8.914], [5.562, 2.706, 5.475], [5.523, 5.019, 10.139], [8.28, 10.356, 7.205], [5.038, 0.33, 16.8], [6.818, 10.139, 7.888], [4.544, 0.043, 5.085], [2.806, 3.063, 10.747], [6.879, 4.492, 13.434], [5.411, 9.372, 11.93], [9.608, 9.159, 9.429], [5.759, 1.071, 5.638], [3.595, 9.379, 7.236], [6.43, 7.448, 10.504], [6.907, 2.804, 9.919], [9.48, 6.137, 6.858], [4.207, 2.738, 10.016], [8.721, 3.647, 7.209], [3.735, 7.748, 5.226], [1.714, 9.331, 9.567], [0.486, 8.895, 5.602], [9.428, 2.134, 9.486], [0.394, 5.641, 9.969], [1.92, 6.02, 6.406], [4.563, 8.34, 8.04], [5.906, 0.775, 14.299], [1.916, 9.595, 5.157], [6.968, 5.345, 14.868], [0.292, 7.362, 5.032], [5.859, 8.965, 10.409], [4.709, 0.982, 15.362], [8.717, 0.44, 5.733], [3.476, 9.358, 5.607], [0.119, 4.393, 5.45], [10.071, 3.192, 6.444], [8.406, 2.726, 10.595], [9.642, 1.796, 5.732], [0.574, 0.648, 8.232], [2.664, 9.686, 12.072], [9.712, 2.661, 15.559], [6.548, 3.214, 18.847], [8.234, 5.179, 7.346], [8.137, 9.327, 11.749], [5.866, 0.78, 7.235], [6.978, 6.11, 21.289], [1.511, 3.517, 16.774], [5.229, 7.224, 20.998], [8.952, 8.706, 15.401], [6.977, 4.737, 22.761], [8.478, 3.366, 19.014], [1.731, 3.447, 22.389], [8.64, 10.499, 14.272], [3.48, 4.738, 22.76], [3.488, 3.712, 18.305], [8.73, 8.697, 22.385], [8.713, 10.311, 18.635], [1.732, 9.952, 20.802], [5.563, 3.696, 13.149], [10.739, 2.034, 17.215], [4.89, 5.529, 16.869], [3.478, 6.11, 21.286], [3.479, 9.987, 22.761], [10.479, 0.864, 21.285], [10.479, 4.74, 22.762], [3.48, 2.297, 22.816], [6.98, 7.547, 22.814], [2.009, 10.056, 18.629], [1.731, 4.701, 20.805], [1.612, 4.72, 18.561], [3.54, 0.69, 19.119], [10.303, 5.606, 15.115], [9.501, 9.896, 16.808], [3.412, 0.235, 14.659], [8.728, 4.702, 20.806], [8.73, 3.446, 22.388], [10.64, 0.444, 19.127], [10.479, 2.298, 22.813], [3.478, 7.546, 22.811], [5.229, 1.975, 20.998], [10.479, 7.55, 22.813], [2.892, 2.662, 12.293], [5.358, 8.184, 17.268], [8.366, 7.021, 16.44], [8.728, 9.951, 20.801], [2.966, 5.0, 14.454], [2.148, 5.922, 16.866], [2.823, 8.018, 14.455], [8.036, 8.486, 18.61], [8.729, 7.226, 20.997], [3.45, 6.024, 19.196], [10.511, 6.126, 19.11], [8.788, 4.588, 15.518], [6.931, 5.945, 19.178], [8.644, 4.652, 17.529], [1.756, 9.686, 15.26], [6.979, 0.861, 21.288], [6.868, 0.429, 19.175], [0.262, 8.325, 14.757], [10.478, 9.99, 22.754], [1.73, 8.697, 22.385], [5.229, 9.948, 20.804], [1.731, 1.978, 20.998], [8.636, 6.659, 18.404], [5.192, 9.923, 18.531], [5.23, 4.699, 20.803], [6.98, 2.297, 22.814], [6.98, 9.988, 22.76], [5.23, 8.694, 22.387], [10.661, 3.279, 18.89], [8.729, 1.978, 20.997], [3.479, 0.861, 21.289], [3.39, 4.115, 16.183], [1.729, 7.227, 20.996], [5.226, 4.63, 18.729], [10.478, 6.112, 21.289], [5.23, 3.446, 22.387], [1.058, 5.82, 12.639], [1.492, 6.404, 14.517], [2.056, 8.693, 17.038], [8.245, 3.594, 13.757], [0.806, 0.759, 13.966], [4.309, 2.532, 15.569], [0.222, 8.857, 11.721], [3.537, 8.705, 19.044], [8.766, 1.783, 17.898], [3.874, 4.48, 12.818], [3.846, 8.159, 12.677], [7.11, 5.588, 12.235], [9.036, 7.013, 10.947], [7.019, 8.415, 14.564], [2.565, 0.92, 12.982], [6.897, 9.896, 13.274], [3.561, 7.312, 17.581], [1.602, 0.616, 16.866], [9.506, 1.674, 13.741], [6.341, 6.962, 15.905]]}, "run_times": ["melt and quench of 2 cells with the learned potential PET-MAD, 64 runs (164 atoms): 2,145 to 4,724 s each on 4 vCPUs (AMD EPYC, Intel Xeon).", "r²SCAN relaxation, 127 runs (164 atoms): 98 to 1,416 s each on 16 vCPUs (AMD EPYC, Intel Xeon).", "HSE06 single point, 4 runs (164 atoms): 370 to 740 s each on 16 vCPUs (AMD EPYC, Intel Xeon)."]}